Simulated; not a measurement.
{"formula": "Li4Pt3Si", "space_group": "R32", "property": "relaxed structure and formation energy", "method": {"name": "r²SCAN", "program": "our DFT code", "known_error": "On alloys and other crystals with few anions or none in our tests, it missed measured formation enthalpies by 0.05 eV per atom and volumes by 1.5% on average. Its competing phases and elements may have used one too. Put on one zero, their energies agreed within 0.13 meV per atom in nine of ten, but about one magnetic run in fifty ended in another state."}, "notes": ["A learned potential took the relaxation's first steps, and DFT finished it. No distortion of lower symmetry was looked for, except any that an order of spins or orbitals brings, so the crystal may be unstable against one.", "The values with spin–orbit coupling rest on a further run, with no atom moved. All the others leave it out. In our tests on six compounds, our DFT code and VASP differed by 0.01 eV per atom on average in the coupling's effect on the formation energy.", "The hull is built from a list of measured and predicted phases of these elements, in the same method. Most of those were relaxed by a learned potential and then loosely by DFT, which in a few left the potential's cell as it was.", "In our tests the cohesive energies of 22 transition metals missed by 0.4 eV per atom on average, and a compound carries its elements' errors in proportion.", "The states at the Fermi level are averaged over about 0.1 eV.", "A label such as Li1 counts that element's sites, in the structure's order.", "The formation energy is relative to bcc Li, fcc Pt and diamond Si.", "Our list of phases has no other structure of this formula, so none was compared."], "values": {"formation_energy_eV_per_atom": -0.753, "energy_above_hull_meV_per_atom": 0, "cohesive_energy_eV_per_atom": 4.26, "band_gap_eV": 0.0, "states_at_fermi_level_per_eV_per_atom": 0.27, "unenhanced_sommerfeld_coefficient_mJ_per_K2_per_mol_of_atoms": 0.64, "density_g_per_cm3": 9.39, "volume_Å3_per_atom": 14.18, "magnetic_order": "none", "formation_energy_with_spin_orbit_eV_per_atom": -0.73, "band_gap_with_spin_orbit_eV": 0.0, "states_at_fermi_level_with_spin_orbit_per_eV_per_atom": 0.25, "dimensions_of_bonding": 3, "is_polar": false, "nearest_neighbours_Å": {"Pt–Si": 2.38, "Li–Pt": 2.55, "Li–Li": 2.59}, "neighbours": {"Li1": "6 Li (3 at 2.59 and 3 at 2.93 Å), 6 Pt at 2.77 Å and 1 Si at 2.81 Å", "Li2": "6 Pt at 2.55 to 3.04 Å, 6 Li at 2.59 to 3.02 Å and 1 Si at 2.76 Å", "Pt1": "2 Si at 2.38 Å, 8 Li at 2.62 to 2.85 Å and 2 Pt at 2.76 Å", "Pt2": "2 Si at 2.46 Å, 8 Li at 2.55 to 3.04 Å and 2 Pt at 2.76 Å", "Si": "6 Pt (3 at 2.38 and 3 at 2.46 Å) and 4 Li (3 at 2.76 and 1 at 2.81 Å)"}, "shortest_distances_of_other_pairs_Å": {"Si–Si": 3.33}, "lowest_mixture_of_other_formulas": [{"formula": "Li3Pt2Si", "space_group": "I4_1/amd", "share_of_atoms": 0.75, "formation_energy_eV_per_atom": -0.741, "structure_is_by_analogy": true}, {"formula": "LiPt", "space_group": "P-6m2", "share_of_atoms": 0.25, "formation_energy_eV_per_atom": -0.641, "structure_is_from": "the Materials Project"}], "energy_above_that_mixture_meV_per_atom": -37}, "structure": {"cell": {"a": 6.939, "c": 16.32}, "sites": [["Li", "6c", 0, 0, 0.2257], ["Li", "18f", 0.022, 0.2613, 0.9186], ["Pt", "9d", 0.6081, 0, 0], ["Pt", "9e", 0.7387, 0, 0.5], ["Si", "6c", 0, 0, 0.3979]], "relaxed_in": "r²SCAN", "before_relaxation": {"source": "a calculated one from the Materials Project", "space_group": "R32", "cell": {"a": 6.989, "c": 16.501}, "sites": [["Li", "6c", 0, 0, 0.2249], ["Li", "18f", 0.0243, 0.2631, 0.9186], ["Pt", "9d", 0.6081, 0, 0], ["Pt", "9e", 0.7364, 0, 0.5], ["Si", "6c", 0, 0, 0.3991]]}}, "measured": ["The measured activation energy for migration of its Li atoms is 0.518 eV, for exchange between the two lithium sites, above 300 K, by ⁷Li nuclear magnetic resonance (Dinges et al., Journal of Solid State Electrochemistry, 2010)."], "notes_on_the_results": {"notes": ["The relaxed crystal is itself among the listed phases, one from the Materials Project, and the Materials Project or the COD lists a sample in its space group.", "No lower state came from starting with parallel spins.", "Its electrons could fill whole bands, but these overlap the next by at least 0.73 eV."]}, "run_times": {"relaxation_and_ground_state": ["Our DFT code, r²SCAN single point, 4 runs (16 atoms): from 13 s (175 k-points, light settings) to 27 s (175 k-points, spin-polarised, light settings) on 4 vCPUs (AMD EPYC), summing to 85 s.", "Our DFT code, r²SCAN single point (16 atoms, 432 k-points): 9 s on 16 vCPUs (AMD EPYC).", "Our DFT code, r²SCAN relaxation (16 atoms, 243 k-points, 6 steps): 17 s on 16 vCPUs (AMD EPYC).", "Our DFT code, r²SCAN single point with band energies (16 atoms, 6×6×6 k-mesh, bands at 111 k-points): 18 s on 16 vCPUs (AMD EPYC).", "Our DFT code, r²SCAN single point with density of states (16 atoms, 108 k-points, 864-point k-mesh for the density of states): 14 s on 16 vCPUs (AMD EPYC).", "Our DFT code, r²SCAN+SOC single point with density of states (16 atoms, 108 k-points, 864-point k-mesh for the density of states): 38 s on 16 vCPUs (AMD EPYC).", "Together these used 31 vCPU-minutes."]}}